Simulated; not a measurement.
{"formula": "Na2AgPmBr6", "space_group": "R3", "property": "relaxed structure and formation energy", "method": {"name": "r²SCAN+rVV10", "program": "our DFT code"}, "notes": ["A learned potential took the relaxation's first steps, and DFT finished it. No distortion of lower symmetry was looked for, except any that an order of spins or orbitals brings, so the crystal may be unstable against one.", "The hull is built from a list of measured and predicted phases of these elements, in the same method. Most of those were relaxed by a learned potential and then loosely by DFT, which in a few left the potential's cell as it was.", "The density takes Pm's mass number as 145.", "A label such as Na1 counts that element's sites, in the structure's order.", "The formation energy is relative to bcc Na, fcc Ag, double hcp Pm and solid Br₂.", "Our list of phases has no other structure of this formula, so none was compared.", "Pm is calculated as trivalent, with its 4f electrons held in the core, so their moment and levels are left out. Its PAW file is pslibrary's, regenerated with an added f projector that was set by agreement with VASP.", "Holding 4f in the core leaves false steps in formation energy from one lanthanide to the next. The energy above the hull mostly cancels these steps. A frozen 4f shell overstates the lanthanides' contraction. In our r²SCAN tests against measured cells, insulators' volumes were typically 2% too large with Pr or Nd and 1 to 2% too small with Dy to Tm, against 0.5% too large with Y, La or Lu.", "Promethium has no stable isotope, so this crystal is radioactive.", "r²SCAN+rVV10 puts Cu's and Ag's filled d levels too high, so such a compound's gap is typically 1 to 2 eV too narrow, and can close."], "structure": {"cell": {"a": 7.263, "c": 19.662}, "sites": [["Na", "3a", 0, 0, 0], ["Na", "3a", 0, 0, 0.4941], ["Ag", "3a", 0, 0, 0.1967], ["Pm", "3a", 0, 0, 0.6891], ["Br", "9b", 0.0261, 0.6725, 0.2629], ["Br", "9b", 0.0318, 0.3491, 0.7648]], "relaxed_in": "r²SCAN+rVV10", "before_relaxation": {"source": "a calculated one from the Alexandria database", "space_group": "R3", "cell": {"a": 7.429, "c": 20.008}, "sites": [["Na", "3a", 0, 0, 0], ["Na", "3a", 0, 0, 0.493], ["Ag", "3a", 0, 0, 0.2015], ["Pm", "3a", 0, 0, 0.6907], ["Br", "9b", 0.034, 0.6773, 0.2651], ["Br", "9b", 0.0368, 0.3459, 0.7657]]}}, "values": {"formation_energy_eV_per_atom": -1.635, "energy_above_hull_meV_per_atom": 41, "band_gap_eV": 3.59, "gap_is_direct": false, "least_direct_gap_eV": 3.7, "density_g_per_cm3": 4.32, "volume_Å3_per_atom": 29.94, "magnetic_order_without_4f_moments": "none", "dimensions_of_bonding": 3, "is_polar": true, "nearest_neighbours_Å": {"Ag–Br": 2.8, "Pm–Br": 2.85, "Na–Br": 2.87}, "neighbours": {"Na1": "6 Br (3 at 2.89 and 3 at 2.96 Å) [NaBr₆ octahedron, angles 82 to 99°]", "Na2": "6 Br (3 at 2.87 and 3 at 3.02 Å) [NaBr₆ octahedron, angles 81 to 103°]", "Ag": "6 Br (3 at 2.80 and 3 at 2.97 Å) [AgBr₆ octahedron, angles 82 to 100°]", "Pm": "6 Br (3 at 2.85 and 3 at 2.90 Å) [PmBr₆ octahedron, angles 85 to 95°]", "Br1": "1 Ag at 2.80 Å, 2 Na at 2.89 and 3.02 Å and 1 Pm at 2.90 Å", "Br2": "1 Pm at 2.85 Å, 2 Na at 2.87 and 2.96 Å and 1 Ag at 2.97 Å"}, "shortest_distances_of_other_pairs_Å": {"Na–Pm": 3.83, "Na–Ag": 3.87}, "lowest_mixture_of_other_formulas": [{"formula": "NaBr", "space_group": "Fm-3m", "share_of_atoms": 0.4, "formation_energy_eV_per_atom": -1.8, "structure_is_from": "the Materials Project"}, {"formula": "PmBr3", "space_group": "Cmcm", "share_of_atoms": 0.4, "formation_energy_eV_per_atom": -2.172, "structure_is_by_analogy": true}, {"formula": "AgBr", "space_group": "Fm-3m", "share_of_atoms": 0.2, "formation_energy_eV_per_atom": -0.436, "structure_is_from": "the Materials Project"}], "energy_above_that_mixture_meV_per_atom": 41}, "notes_on_the_results": {"notes": ["Through its 6 Br, Na1 shares a face with 1 Ag, edges with 3 Pm, and corners with 6 Na (Na–Br–Na 128 to 132°) and 3 Ag. Through its 6 Br, Na2 shares a face with 1 Pm, edges with 3 Ag, and corners with 6 Na (Na–Br–Na 128 to 132°) and 3 Pm. Through its 6 Br, Ag shares a face with 1 Na, edges with 3 Na, and corners with 3 Na and 6 Pm. Through its 6 Br, Pm shares a face with 1 Na, edges with 3 Na, and corners with 3 Na and 6 Ag.", "No moments survive from a start with parallel spins.", "The band gap is indirect, from a point near k = (0, 0, 1) to the zone-boundary point k = (0, 0.5, 1). The least direct gap lies at the zone-boundary point k = (0, 0.5, 1). Here k is in the reciprocal axes of the conventional cell."], "on_the_method": {"known_error": "On compounds with a large volume per atom in our tests, it missed measured formation enthalpies by 0.06 eV per atom and volumes by 1.7% on average. Its competing phases and elements may have used any of our builds. Put on one zero, their energies agreed within 0.13 meV per atom in nine of ten, but about one magnetic run in fifty ended in another state."}}, "run_times": {"relaxation_and_ground_state": ["The learned potential PET-OMat, first guess at the structure, which DFT may not use (10 atoms): 10 s on 4 vCPUs (AMD EPYC).", "Our DFT code, r²SCAN+rVV10 single point, 2 runs (10 atoms): 6 s (3×3×3 k-mesh, spin-polarised) and 9 s (5×5×5 k-mesh) on 4 vCPUs (AMD EPYC).", "Our DFT code, r²SCAN+rVV10 relaxation (10 atoms, 3×3×3 k-mesh, 6 steps): 9 s on 4 vCPUs (AMD EPYC).", "Our DFT code, r²SCAN+rVV10 single point with band energies (10 atoms, 50 k-points, bands at 42 k-points): 4 s on 16 vCPUs (AMD EPYC).", "Our DFT code, r²SCAN+rVV10 single point with band energies (10 atoms, 50 k-points, bands at 21 k-points): 10 s on 4 vCPUs (AMD EPYC).", "Together these used 4.0 vCPU-minutes."]}}